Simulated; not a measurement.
{"formula": "Mn2Rh3Pt3", "space_group": "Pmmm", "property": "altermagnetism and spin splitting", "method": {"name": "r²SCAN", "program": "dft", "known_error": "Its classing of a given order agreed with a second analysis for all 137 antiferromagnets in our tests, so it is as sure as the calculated order and structure."}, "notes": ["The values leave out spin–orbit coupling.", "The remaining notes are on the crystal's structure and ground state.", "r²SCAN can give a metal moments that are too large, or that the real one lacks, and can choose the wrong order."], "structure": {"cell": {"a": 3.851, "b": 3.881, "c": 7.679}, "sites": [["Mn", "2q", 0, 0, 0.2479], ["Rh", "1b", 0.5, 0, 0], ["Rh", "1d", 0.5, 0, 0.5], ["Rh", "1e", 0, 0.5, 0], ["Pt", "1g", 0, 0.5, 0.5], ["Pt", "2t", 0.5, 0.5, 0.2467]], "relaxed_in": "r²SCAN", "starting_structure": "a calculated one from the Alexandria database"}, "values": {"is_altermagnet": false, "largest_spin_moment_within_a_sphere_μB": 3.94}, "ground_state": {"method": "r²SCAN", "program": "dft", "energy_above_hull_meV_per_atom": 21, "magnetic_order": "antiferromagnetic"}, "notes_on_the_results": {"notes": ["In the calculated order, spins are parallel out to 3.85 Å, and opposed in 2/3 of the Mn–Mn pairs at 3.88 Å and in none at 5.41 Å. The real crystal's pattern can be another.", "It isn't an altermagnet, since a translation takes one spin's atoms to the other's, which makes the two spins' bands the same at every k-point. None of the orders that were searched is one."]}}